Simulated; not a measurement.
{"material": "amorphous SiO₂/largely crystalline HfO₂ with an oxide layer of 75% U and 25% Be", "family": "dipole layers between amorphous silica and largely crystalline hafnia", "design": {"dopant": "Be", "codopant": "U", "share": 75}, "added_cations_1e14_per_cm2": {"Be": 1.81, "U": 5.44}, "method": "Learned potentials made this structure. NEP89 quenched the two films, and PET-MAD relaxed them, and then, with every mass set to 25 u, melted the middle of the stack at 5000 K, held it at 3200 K for 4.5 ps, cooled it to 1400 K in 9 ps and then to 100 K, and relaxed it. r²SCAN at 500 eV (PAW, Γ point, dipole correction) then relaxed it for up to 12 steps, towards 0.12 eV/Å. Atoms tagged 0 stayed where the potentials put them, and those tagged 2 moved as one body. The undoped stacks' and crystalline oxides' values were calculated beforehand in the DFT code, with the same PAW files. A threshold shift is the vacuum step of a blank, which is the same stack with a layer of HfO₂, less this stack's.", "check_against_measurements": "This method missed its check: for six elements, differences between mean shifts were 0.32 V off, where 0.25 was allowed and predicting no change gives 0.44. That supports a large change's direction, and not its size. The other quantities are unchecked. No measured shift was compared for Be. No measured shift was compared for U.", "limits": "There is no silicon channel, gate metal or fixed charge, and the layer was put at the interface by hand. The potentials have no explicit long-range electrostatics. PET-MAD's energies favour large dipoles more than r²SCAN's do, so it probably exaggerates differences between layers. The slab's free faces can set its gap. The melt's height is fixed by an assumed volume for each oxide, which the added thickness mostly repeats.", "note": "This is one small glass. Its step scatters from glass to glass by 0.6 to 1.2 V, depending on the layer, so only the mean of many is a prediction. A state's shares are as the DFT code divides it among the atoms, and another division would give other shares.", "zero_of_the_shifts": "The blank only adds HfO₂ to HfO₂, which should shift nothing, yet its vacuum step lies 0.26 ± 0.05 V from that of the stack with no layer, for an unknown cause. So the zero of these shifts is unsure by about that much, and those from the blank were mostly more negative than the measured ones. This layer's mean shift is negative from the blank and positive from the stack with no layer, so the calculation doesn't show which way it moves a threshold.", "threshold_shift_of_all_cells_V": {"mean": -0.044, "standard_error": 0.062, "cells": 123, "mean_from_the_stack_with_no_layer": 0.228}, "r2SCAN": {"vacuum_step_hafnia_less_silica_eV": -2.182, "slab_gap_eV": 1.709, "highest_filled_state_shares": {"O": 0.87, "Si": 0.0, "Hf": 0.03, "U": 0.1, "Be": 0.0}, "lowest_empty_state_shares": {"O": 0.12, "Si": 0.0, "Hf": 0.0, "U": 0.88, "Be": 0.0}, "threshold_shift_V": 0.324, "largest_force_left_eV_per_angstrom": 0.119, "dopants": {"Be": {"effective_coordination_number": 2.91, "oxygen_bond_angstrom": 1.551, "share_of_its_oxygens_on_Si": 0.33, "share_of_its_oxygens_on_Hf": 0.33}, "U": {"effective_coordination_number": 4.11, "oxygen_bond_angstrom": 1.986, "share_of_its_oxygens_on_Si": 0.08, "share_of_its_oxygens_on_Hf": 0.54}}, "Si_O_Si_bridges": 45, "oxygens_on_one_Si": 6, "O_O_bonds": 0}, "structure_from_the_learned_potentials": {"cell_angstrom": [10.5, 10.5, 30.0], "elements": "O O Si O Si O O O O O Si Si O O O O O O O Si O O Si O O O O O Si O O O O Si O Si O Si O O Si O O O Si O O O Si O Si Si Si Si Si O O O O O O O O O Si Si Si Si O Si O Si Hf O O O Hf Hf O O O O O O Hf Hf O O O O O O O O O O O O O O O Hf Hf O O Hf Hf O O Hf Hf O O O Hf O O Hf Hf Hf O Hf O O O O O Hf O O Hf Hf O Hf O O O O Hf Hf O O Hf Hf O O O O U O O Be O O O O O O O O U O U Be U U O O O U O O", "tags": "0001001101111000001110110011010100000101011001001011111111001111100000001122122121212221211112212222221121111222212211221121211222112111121211121111111111111111111111111111", "positions_angstrom": [[3.497, 2.172, 6.354], [4.709, 10.22, 8.68], [0.591, 2.062, 8.715], [7.513, 2.593, 9.433], [2.102, 1.363, 6.364], [1.678, 7.81, 5.256], [0.804, 2.11, 10.314], [3.458, 4.208, 12.335], [9.574, 1.588, 8.372], [8.75, 0.329, 10.433], [6.893, 4.021, 9.837], [9.428, 5.149, 11.391], [5.609, 3.885, 10.798], [1.025, 2.388, 5.698], [9.637, 4.157, 6.446], [4.038, 8.484, 5.908], [7.383, 0.137, 8.323], [5.687, 0.768, 6.514], [4.309, 6.05, 10.706], [4.799, 4.915, 11.776], [10.283, 5.931, 10.247], [10.448, 8.305, 8.989], [4.68, 0.996, 9.702], [8.021, 4.758, 10.713], [1.365, 6.654, 7.636], [8.922, 6.267, 8.067], [8.314, 7.634, 10.464], [2.289, 7.653, 9.891], [2.509, 8.99, 6.014], [9.525, 9.061, 12.27], [2.26, 10.498, 5.488], [3.434, 0.578, 10.676], [4.19, 7.248, 8.284], [8.236, 1.189, 9.191], [9.948, 6.637, 5.721], [6.011, 10.142, 7.655], [7.526, 5.428, 6.027], [3.887, 7.357, 9.897], [5.747, 3.474, 6.428], [1.099, 5.726, 16.55], [4.978, 2.168, 6.968], [9.131, 6.283, 12.54], [10.146, 3.829, 11.96], [4.911, 2.234, 8.611], [9.001, 5.64, 6.575], [1.323, 0.19, 17.433], [5.216, 6.1, 6.388], [1.629, 1.094, 7.912], [0.439, 2.405, 11.868], [0.963, 3.523, 8.075], [3.73, 9.733, 11.621], [9.45, 7.061, 9.396], [6.012, 0.767, 12.404], [2.605, 3.607, 13.562], [8.475, 7.734, 12.129], [1.695, 4.65, 14.374], [7.288, 8.07, 13.164], [1.711, 2.475, 12.83], [6.573, 4.87, 8.481], [2.074, 9.091, 7.566], [4.885, 10.113, 12.721], [5.902, 1.048, 10.787], [10.06, 1.174, 12.475], [2.399, 9.19, 12.31], [8.961, 0.099, 11.996], [6.244, 4.941, 6.874], [4.938, 7.596, 6.916], [1.471, 7.997, 8.562], [6.199, 8.6, 7.188], [1.042, 6.544, 6.037], [1.518, 5.007, 5.753], [0.704, 3.779, 6.473], [10.136, 9.546, 20.566], [4.08, 0.781, 16.584], [6.446, 6.658, 22.929], [9.946, 4.136, 22.739], [6.545, 4.23, 20.642], [8.196, 5.543, 23.221], [8.191, 9.422, 24.675], [10.028, 0.655, 19.297], [6.446, 4.134, 22.737], [6.187, 2.724, 19.393], [2.945, 6.658, 22.931], [0.848, 7.162, 14.044], [4.695, 5.544, 23.221], [1.194, 0.296, 23.207], [8.198, 6.983, 24.741], [8.338, 2.799, 20.738], [9.944, 1.415, 22.921], [1.721, 2.911, 17.538], [2.533, 8.105, 18.612], [8.022, 8.234, 16.837], [4.668, 4.896, 21.07], [4.693, 9.423, 24.679], [4.695, 6.983, 24.744], [2.564, 5.295, 18.966], [6.442, 9.386, 22.726], [4.693, 4.169, 24.69], [9.945, 6.661, 22.919], [4.693, 1.728, 24.736], [9.946, 9.389, 22.724], [6.446, 8.133, 24.312], [5.246, 2.104, 15.311], [4.639, 0.069, 21.168], [2.945, 9.384, 22.725], [1.129, 6.731, 19.335], [9.83, 4.156, 20.593], [1.162, 5.397, 21.098], [0.924, 2.97, 20.252], [1.194, 5.544, 23.22], [9.946, 8.131, 24.306], [1.196, 4.17, 24.692], [1.194, 1.727, 24.738], [3.8, 5.724, 16.217], [2.945, 8.132, 24.312], [2.944, 1.41, 22.92], [9.621, 9.617, 14.927], [4.826, 1.501, 18.434], [9.945, 2.877, 24.319], [6.445, 2.876, 24.318], [8.497, 3.123, 18.125], [1.553, 1.392, 19.106], [8.194, 4.169, 24.694], [7.532, 7.903, 19.792], [2.943, 4.134, 22.736], [4.738, 8.1, 20.476], [8.16, 5.387, 21.114], [4.693, 0.294, 23.205], [1.19, 6.982, 24.741], [6.444, 1.411, 22.923], [8.048, 1.477, 19.134], [2.818, 4.123, 20.562], [8.194, 1.727, 24.74], [3.093, 9.148, 20.564], [1.364, 0.149, 20.938], [6.27, 3.946, 15.364], [10.027, 8.305, 18.89], [1.194, 9.422, 24.678], [6.789, 3.845, 17.37], [8.195, 0.297, 23.206], [6.35, 0.187, 19.074], [6.284, 10.3, 15.122], [6.236, 9.403, 20.623], [2.945, 2.876, 24.315], [5.702, 1.979, 13.39], [5.662, 5.394, 13.02], [8.22, 10.344, 21.009], [3.49, 3.007, 14.804], [1.101, 9.045, 14.009], [7.535, 0.304, 12.692], [6.52, 5.289, 18.871], [6.031, 5.204, 14.459], [6.424, 1.858, 16.992], [1.467, 0.237, 14.423], [9.925, 5.619, 19.148], [8.202, 5.536, 16.977], [3.101, 8.744, 15.166], [1.234, 8.093, 20.824], [6.268, 6.622, 15.253], [5.052, 8.634, 16.917], [3.136, 9.385, 17.01], [3.333, 0.0, 18.947], [2.704, 4.405, 16.787], [1.078, 5.888, 14.998], [6.373, 8.477, 15.162], [9.867, 9.644, 16.921], [4.493, 8.602, 10.725], [4.546, 3.367, 17.379], [8.558, 0.427, 17.27], [8.086, 6.744, 18.389], [3.359, 2.402, 19.675], [0.798, 8.476, 16.404]]}, "structure_after_r2SCAN": {"cell_angstrom": [10.5, 10.5, 30.0], "elements": "O O Si O Si O O O O O Si Si O O O O O O O Si O O Si O O O O O Si O O O O Si O Si O Si O O Si O O O Si O O O Si O Si Si Si Si Si O O O O O O O O O Si Si Si Si O Si O Si Hf O O O Hf Hf O O O O O O Hf Hf O O O O O O O O O O O O O O O Hf Hf O O Hf Hf O O Hf Hf O O O Hf O O Hf Hf Hf O Hf O O O O O Hf O O Hf Hf O Hf O O O O Hf Hf O O Hf Hf O O O O U O O Be O O O O O O O O U O U Be U U O O O U O O", "tags": "0001001101111000001110110011010100000101011001001011111111001111100000001122122121212221211112212222221121111222212211221121211222112111121211121111111111111111111111111111", "positions_angstrom": [[3.497, 2.172, 6.354], [4.709, 10.22, 8.68], [0.591, 2.062, 8.715], [7.524, 2.6, 9.455], [2.102, 1.363, 6.364], [1.678, 7.81, 5.256], [0.818, 2.13, 10.318], [3.4, 4.394, 12.316], [9.574, 1.588, 8.372], [8.781, 0.337, 10.427], [6.867, 4.019, 9.835], [9.376, 5.165, 11.383], [5.566, 3.872, 10.786], [1.025, 2.388, 5.698], [9.637, 4.157, 6.446], [4.038, 8.484, 5.908], [7.383, 0.137, 8.323], [5.687, 0.768, 6.514], [4.337, 6.078, 10.64], [4.79, 4.968, 11.722], [10.259, 5.931, 10.252], [10.448, 8.305, 8.989], [4.709, 1.002, 9.683], [7.962, 4.794, 10.721], [1.365, 6.654, 7.636], [8.922, 6.267, 8.067], [8.308, 7.656, 10.426], [2.3, 7.689, 9.894], [2.509, 8.99, 6.014], [9.555, 9.068, 12.233], [2.26, 10.498, 5.488], [3.482, 0.624, 10.692], [4.19, 7.248, 8.284], [8.236, 1.189, 9.191], [9.948, 6.637, 5.721], [6.011, 10.142, 7.655], [7.526, 5.428, 6.027], [3.896, 7.392, 9.875], [5.747, 3.474, 6.428], [1.256, 6.085, 16.61], [4.978, 2.168, 6.968], [9.091, 6.311, 12.526], [10.07, 3.827, 11.945], [4.911, 2.234, 8.611], [9.001, 5.64, 6.575], [1.407, 0.455, 17.182], [5.216, 6.1, 6.388], [1.629, 1.094, 7.912], [0.432, 2.45, 11.858], [0.963, 3.523, 8.075], [3.807, 9.764, 11.587], [9.451, 7.064, 9.378], [6.072, 0.798, 12.352], [2.573, 3.767, 13.537], [8.483, 7.762, 12.07], [1.687, 4.788, 14.44], [7.277, 8.163, 13.062], [1.681, 2.618, 12.843], [6.573, 4.87, 8.481], [2.074, 9.091, 7.566], [4.953, 10.137, 12.71], [5.96, 1.008, 10.736], [10.129, 1.167, 12.471], [2.448, 9.228, 12.228], [9.01, 0.117, 11.982], [6.244, 4.941, 6.874], [4.938, 7.596, 6.916], [1.471, 7.997, 8.562], [6.199, 8.6, 7.188], [1.042, 6.544, 6.037], [1.518, 5.007, 5.753], [0.704, 3.779, 6.473], [10.259, 9.685, 20.314], [4.203, 0.968, 16.385], [6.56, 6.859, 22.664], [10.06, 4.336, 22.475], [6.66, 4.43, 20.398], [8.31, 5.744, 22.957], [8.305, 9.623, 24.41], [10.149, 0.772, 19.023], [6.56, 4.334, 22.473], [6.323, 2.895, 19.187], [3.059, 6.858, 22.666], [0.832, 7.236, 14.003], [4.809, 5.744, 22.956], [1.308, 0.496, 22.942], [8.313, 7.184, 24.477], [8.449, 2.983, 20.566], [10.059, 1.615, 22.656], [1.792, 3.115, 17.372], [2.675, 8.323, 18.349], [8.063, 8.417, 16.631], [4.788, 5.091, 20.822], [4.807, 9.624, 24.414], [4.809, 7.183, 24.48], [2.784, 5.486, 18.746], [6.556, 9.587, 22.461], [4.808, 4.37, 24.426], [10.06, 6.861, 22.655], [4.807, 1.928, 24.471], [10.06, 9.59, 22.459], [6.56, 8.333, 24.047], [5.341, 2.31, 15.17], [4.753, 0.266, 20.891], [3.059, 9.584, 22.46], [1.288, 6.861, 18.93], [9.938, 4.333, 20.334], [1.277, 5.585, 20.81], [1.038, 3.143, 20.05], [1.308, 5.744, 22.955], [10.06, 8.332, 24.042], [1.31, 4.37, 24.427], [1.309, 1.927, 24.473], [3.922, 5.828, 15.961], [3.059, 8.333, 24.048], [3.058, 1.611, 22.655], [9.694, 9.823, 14.792], [4.951, 1.663, 18.251], [10.059, 3.077, 24.055], [6.559, 3.077, 24.053], [8.674, 3.301, 17.999], [1.672, 1.601, 18.882], [8.308, 4.37, 24.429], [7.657, 8.088, 19.588], [3.057, 4.334, 22.472], [4.831, 8.28, 20.238], [8.279, 5.589, 20.842], [4.807, 0.495, 22.941], [1.304, 7.183, 24.477], [6.559, 1.611, 22.659], [8.152, 1.627, 18.984], [2.935, 4.308, 20.349], [8.309, 1.928, 24.475], [3.187, 9.326, 20.299], [1.463, 0.32, 20.7], [6.423, 4.109, 15.188], [10.083, 8.486, 18.575], [1.308, 9.623, 24.413], [6.985, 4.0, 17.171], [8.309, 0.498, 22.942], [6.461, 0.346, 18.844], [6.402, 10.409, 15.023], [6.341, 9.557, 20.378], [3.059, 3.077, 24.051], [5.727, 2.059, 13.26], [5.686, 5.493, 12.922], [8.331, 10.561, 20.745], [3.548, 3.174, 14.707], [1.156, 9.104, 13.888], [7.594, 0.368, 12.686], [6.663, 5.483, 18.613], [6.114, 5.36, 14.333], [6.568, 2.031, 16.802], [1.642, 0.268, 14.366], [10.024, 5.816, 18.89], [8.353, 5.733, 16.745], [3.254, 8.788, 14.948], [1.326, 8.26, 20.477], [6.304, 6.763, 15.158], [5.057, 8.846, 16.776], [3.16, 9.601, 16.728], [3.401, 0.204, 18.702], [2.853, 4.558, 16.645], [1.113, 6.083, 15.05], [6.367, 8.608, 15.022], [9.955, 9.914, 16.748], [4.545, 8.62, 10.707], [4.71, 3.528, 17.177], [8.59, 0.624, 17.091], [8.238, 6.934, 18.167], [3.486, 2.6, 19.458], [0.961, 8.749, 16.198]]}, "run_times": ["melt and quench of 2 cells with the learned potential PET-MAD, 64 runs (172 atoms): 2,895 to 4,950 s each on 4 vCPUs (AMD EPYC, Intel Xeon).", "r²SCAN relaxation, 128 runs (172 atoms): 465 to 4,455 s each on 16 vCPUs (AMD EPYC, Intel Xeon).", "HSE06 single point, 4 runs (172 atoms): 569 to 924 s each on 16 vCPUs (AMD EPYC)."]}